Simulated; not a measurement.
{"formula": "Na3RuO4", "space_group": "C2/m", "property": "effective masses", "method": {"name": "r²SCAN without spin–orbit coupling or phonons, as the bare bands' conductivity masses, averaged over each edge's carriers at 300 K", "program": "The DFT code and BoltzTraP2 26.3.1"}, "notes": ["A carrier's mass is the harmonic mean over directions.", "The distance to the next band is the least at one k-point, among the states within 0.1 eV of the edge.", "The moments are held in their order, which a real crystal may have lost at 300 K. Another order, even of nearly the same energy, can halve or double a heavy mass.", "Values are capped at 50 mₑ. A heavier mass is only rough, and the interpolation's noise can make it far too light.", "The remaining notes are on the crystal's structure and ground state.", "r²SCAN can choose the wrong magnetic order, or give one to a crystal that really has none."], "caution": "Some of these results are doubtful; see the notes after them.", "structure": {"cell": {"a": 10.983, "b": 12.753, "c": 5.664, "beta": 109.78}, "sites": [["Na", "2a", 0, 0, 0], ["Na", "2b", 0, 0.5, 0], ["Na", "4f", 0.25, 0.25, 0.5], ["Na", "4g", 0, 0.242, 0], ["Na", "4h", 0, 0.1242, 0.5], ["Na", "8j", 0.2454, 0.3748, 0.0179], ["Ru", "4h", 0, 0.3724, 0.5], ["Ru", "4i", 0.245, 0, 0.4754], ["O", "4i", 0.155, 0, 0.7027], ["O", "4i", 0.3876, 0, 0.2995], ["O", "8j", 0.1021, 0.2728, 0.7234], ["O", "8j", 0.1216, 0.3887, 0.3117], ["O", "8j", 0.1456, 0.1075, 0.2689]], "relaxed_in": "r²SCAN", "starting_structure": "a calculated one from the Materials Project"}, "values": {"electron_mass_mₑ": 23, "electron_masses_by_direction_mₑ": {"along b": 15, "along a": 17, "normal to the ab plane": "over 50"}, "electron_density_of_states_mass_mₑ": 9.9, "effective_density_of_conduction_states_at_300_K_per_cm3": 7.8e+20, "distance_to_the_next_conduction_band_of_its_spin_eV": 0.01, "hole_mass_mₑ": 23, "hole_masses_by_direction_mₑ": {"at 3° from a": 11, "along b": 38, "at 3° from the normal to the ab plane": "over 50"}, "hole_density_of_states_mass_mₑ": 12, "effective_density_of_valence_states_at_300_K_per_cm3": 1.1e+21, "distance_to_the_next_valence_band_of_its_spin_eV": 0.07}, "ground_state": {"method": "r²SCAN", "program": "dft", "energy_above_hull_meV_per_atom": 0, "magnetic_order": "antiferromagnetic"}, "notes_on_the_results": {"notes": ["Electrons: 14.6 mₑ along b, 17.0 along a and 340 normal to the ab plane, with a harmonic mean of 23.1. Their density-of-states mass, with all bands and valleys, is 9.89 mₑ. At the edge's own wavevector, the next band of its spin lies 0.18 eV higher. Among the states within 0.1 eV of the edge, that vertical distance falls to about 0.01 eV.", "Holes: 10.8 mₑ at 3° from a, 37.5 along b and 95 at 3° from the normal to the ab plane, with a harmonic mean of 23.1. Their density-of-states mass, with all bands and valleys, is 12.1 mₑ. At the edge's own wavevector, the next band of its spin lies 0.13 eV lower. Among the states within 0.1 eV of the edge, that vertical distance falls to about 0.07 eV.", "The gap of these bands, 1.30 eV, is well under HSE06's, 2.61, so their edges may be other states than the real ones, or have other shapes.", "The magnetic cell is twice as large as the crystal's primitive cell. That folds the bands, so the next band can be the same one, brought from another wavevector.", "The remaining notes are on the crystal's structure and ground state.", "Without a U, the gap in r²SCAN of a compound with moments on an open d shell can be several times too narrow.", "The ground state leaves out spin–orbit coupling, which is strong on Ru, and can change or remove the moments, and with them the order and any gap."], "on_the_method": {"known_error": "We have no test on magnets or on bands as narrow as its electrons' and holes', whose masses depend strongly on the functional, and whose real carriers often hop as small polarons."}}, "run_times": {"this_property": ["r²SCAN single point with band energies, 6 runs (64 atoms, 54 k-points, spin-polarised): from 82 s (bands at 32 k-points) to 5.4 min (bands at 160 k-points) on 16 vCPUs (AMD EPYC), summing to 26 min.", "BoltzTraP2, band interpolation and Boltzmann transport (64 atoms, 42 bands, 172 irreducible k-points): 7 s on 4 vCPUs (AMD EPYC).", "Together these used 7.1 vCPU-hours."]}}